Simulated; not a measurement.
{"series": "4.97 guests per nm² at the asymmetric 82° boundary (-1 3 -2)/(-1 0 1) of TiSi2 (C54)", "what_changes": "the guest", "about": "These values are gathered from the members' own records, and the series may have further members that aren't given here. A pair of members is compared in the methods that have both. The methods disagree on it if two put it in opposite orders, each by more than any stated margin, and it's otherwise too close to tell if one is within that margin. Signs are counted likewise. A percentage is null where the mean size is within the margin. Agreement between methods doesn't show that they're right.", "quantities": [{"quantity": "the added specific resistance at 300 K, in fΩ m²", "methods_and_checks": ["Plane-wave DFT, of one flat boundary in a small repeat, which r²SCAN relaxed from learned potentials' proposals. Clean, it has about 2.0 fΩ m² in r²SCAN. A resistance is from the Landauer transmission, and leaves out the perfect crystals' ballistic one. We found no usable measurement of what a known amount of an impurity adds to a boundary's resistance. On elemental metals' clean boundaries this method missed its lab check, as in earlier studies, since real polycrystals resisted up to several times as much. These energies haven't been compared with measurements."], "agreement": {"margin": 0.03, "all methods": {"on_each_pair's_order": {"agree": 24, "disagree": 0, "too_close_to_tell": 4}}, "PBEsol against r²SCAN": {"on_each_pair's_order": {"agree": 24, "disagree": 0, "too_close_to_tell": 4}, "mean_difference": -0.0288, "mean_absolute_difference_as_percent_of_the_mean_size": 7.5}, "LAK against r²SCAN": {"on_each_pair's_order": {"agree": 24, "disagree": 0, "too_close_to_tell": 4}, "mean_difference": 0.0237, "mean_absolute_difference_as_percent_of_the_mean_size": 5.3}}}, {"quantity": "the segregation energy from the bulk, in eV for each guest, which favours the boundary if negative"}]}